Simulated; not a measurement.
{"formula": "CeTm3S6", "space_group": "P2_1/m", "property": "band gap", "method": {"name": "HSE06, without phonons or spin–orbit coupling", "program": "our DFT code", "known_error": "We have no test on such magnets, and in our tests on 44 magnetic insulators of 3d metals HSE06 missed the measured gap by 0.7 eV on average."}, "notes": ["Whether the gap is direct is judged in the zone of the magnetic cell, which is twice as large as the crystal's primitive cell and folds its bands.", "Real 4f levels can lie within the gap, and absorb light below it.", "The remaining notes are on the crystal's structure and ground state.", "Tm is calculated as trivalent, with its 4f electrons held in the core, so their moment and levels are left out. Its PAW file is pslibrary's, regenerated with an added f projector that was set by agreement with VASP.", "r²SCAN leaves the 4f electron of trivalent Ce at the Fermi level, which can make an insulator a metal. A partly filled 4f shell has several states in r²SCAN, and a calculation can end in one that is up to 0.1 eV per atom above the lowest. Tm's empty 4f level may really lie below the conduction band, and narrow the gap.", "r²SCAN can choose the wrong magnetic order, or give one to a crystal that really has none."], "caution": "The crystal's structure or ground state is in some doubt; see the notes after the results.", "structure": {"cell": {"a": 10.968, "b": 3.95, "c": 11.221, "beta": 108.91}, "sites": [["Ce", "2e", 0.0502, 0.25, 0.1955], ["Tm", "2e", 0.1612, 0.25, 0.5875], ["Tm", "2e", 0.4436, 0.25, 0.3335], ["Tm", "2e", 0.6787, 0.25, 0.001], ["S", "2e", 0.1208, 0.25, 0.9636], ["S", "2e", 0.3931, 0.25, 0.5572], ["S", "2e", 0.478, 0.25, 0.1116], ["S", "2e", 0.7307, 0.25, 0.7704], ["S", "2e", 0.8018, 0.25, 0.2511], ["S", "2e", 0.9181, 0.25, 0.5914]], "relaxed_in": "r²SCAN", "starting_structure": "a calculated one from the Materials Project"}, "values": {"band_gap_eV": 1.81, "gap_type": "direct", "least_direct_gap_eV": 1.81}, "ground_state": {"method": "r²SCAN", "program": "our DFT code", "energy_above_hull_meV_per_atom": 0, "band_gap_eV": 0.5, "magnetic_order_without_the_4f_moments_of_Tm": "antiferromagnetic", "kind_of_order_is_decided_in_this_method": false}, "notes_on_the_results": {"notes": ["The remaining notes are on the crystal's structure and ground state.", "One compound that might be among its lowest competing phases, CeTmS₃ (from the Materials Project, space group Pnma, with 60 atoms in its primitive cell), went uncalculated, so the energy above the hull may be too low.", "The magnetic order is undecided, since the states that were compared may fill their orbitals differently."]}, "run_times": {"this_property": ["Our DFT code, HSE06 single point with band energies (40 atoms, 8 k-points, bands at 4 k-points, spin-polarised): 1.9 h on 32 vCPUs (AMD EPYC)."]}}